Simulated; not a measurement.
{"formula": "Pb3GeO5", "space_group": "P2_1", "property": "point defect", "of": {"defect": "interstitial O"}, "method": {"name": "HSE06 supercell at one k-point, with the atoms held where r²SCAN left them after a search in PBEsol, and corrected for its size", "program": "VASP 6.6.1, with our DFT code for the band gap and the permittivities, and pydefect 0.10.1 for the correction"}, "notes": ["Charges from +2 to −2 were calculated, in a supercell of 72 atoms whose images lie 11.1 Å apart. There, at one mean-value k-point, away from Γ, VASP relaxed 17 defect structures with PBEsol, and then, with r²SCAN, the best at each charge that the defect held. A relaxation stops, often at its first step in the second functional, once it is predicted to gain under 4 meV more in the first or 8 meV in the second, and that gain is counted. One that runs out of steps may have up to 50 meV left. The size correction (after Kumagai and Oba) uses a static permittivity of 12 to 28 by axis.", "Only its likeliest places were calculated, so a lower one may have been missed. Only the nearest neighbours are listed, so longer bonds may be left out.", "In such a compound of Pb, HSE06's gap may be too wide as well as too narrow, and the levels' depths err with it.", "The remaining notes are on the crystal's structure and ground state.", "The gap in r²SCAN is typically 20 to 30% too narrow, by our tests.", "With spin–orbit coupling a gap in r²SCAN is usually too narrow, so it needn't be nearer the real one than the gap without."], "caution": "The crystal's structure or ground state is in some doubt; see the notes after the results.", "values": {"host_band_gap_eV": 3.31, "stable_charges": [2, 0, -2], "further_charges_may_be_stable": true, "transition_levels": [{"charges": "+2/0", "above_valence_band_eV": 0.76, "below_conduction_band_eV": 2.54}, {"charges": "0/-2", "above_valence_band_eV": 1.52, "below_conduction_band_eV": 1.79}]}, "structure": {"cell": {"a": 5.314, "b": 10.552, "c": 5.543, "beta": 93.17}, "sites": [["Pb", "2a", 0.0058, 0, 0.019], ["Pb", "2a", 0.0146, 0.7332, 0.4953], ["Pb", "2a", 0.476, 0.2487, 0.0526], ["Ge", "2a", 0.4758, 0.0082, 0.5536], ["O", "2a", 0.1248, 0.6936, 0.8933], ["O", "2a", 0.2, 0.5434, 0.4029], ["O", "2a", 0.3332, 0.0691, 0.8109], ["O", "2a", 0.3296, 0.0904, 0.3058], ["O", "2a", 0.4265, 0.8446, 0.5323]], "relaxed_in": "r²SCAN", "starting_structure": "a measured one from the Crystallography Open Database"}, "ground_state": {"method": "r²SCAN", "program": "our DFT code", "energy_above_hull_meV_per_atom": 0, "magnetic_order": "none"}, "notes_on_the_results": {"notes": ["VASP then ran HSE06 on six of the defect's structures and on the perfect cell, with the atoms held. Those are the states that were stable in r²SCAN or might become so, and the hybrid hasn't tested any other charge. The valence-band top is the perfect cell's highest level, moved by r²SCAN's step from its k-point to the true top, and the gap of 3.3 eV is HSE06's by our DFT code. These values leave out spin–orbit coupling, which narrows the ground state's gap by 0.17 eV.", "As the Fermi level rises through the gap, the defect's charge goes from +2 to 0, then −2. (+2/0) lies 0.76 eV above the valence-band top and 2.54 eV below the conduction-band bottom. It takes more than one electron at once, but there the charge +1 lies 0.06 eV higher, so near that a negative U isn't shown. (0/−2) lies 1.52 eV above the valence-band top and 1.79 eV below the conduction-band bottom. It takes more than one electron at once (negative U), and there the charge −1 lies 0.32 eV higher.", "Counting from the valence-band top, the study from r²SCAN's energies, in the same gap, has (+2/+1) at 0.72 eV; (+1/0) at 0.73 eV; (0/−2) at 1.45 eV.", "At a charge of −2, it has 1 Ge at 1.83 Å and 2 Pb at 2.45 Å, and one O atom has moved 0.7 Å away from it. At a charge of 0, it has 1 Pb at 2.00 Å. At a charge of +2, it has 2 Pb at 2.08 to 2.12 Å.", "The remaining notes are on the crystal's structure and ground state.", "Learned potentials relaxed some other structures of this formula and put them higher, and DFT didn't calculate them, so one may still be lower."], "on_the_method": {"known_error": "This sort of defect wasn't checked systematically, but donors' levels deeper than 0.1 eV were 0.3 eV from measured ones on average, and anion vacancies' 0.5 eV."}}, "run_times": {"this_property": ["Our DFT code, r²SCAN single point (18 atoms, 36 k-points): 20 s on 4 vCPUs (Intel Xeon 6975P-C).", "Our DFT code, HSE06 single point with band energies (18 atoms, 45 k-points, bands at 2 k-points): 2.7 min on 16 vCPUs (AMD EPYC).", "Our DFT code, r²SCAN single point with band energies (18 atoms, 64 k-points, bands at 4 k-points): 16 s on 4 vCPUs (AMD EPYC).", "Our DFT code, r²SCAN DFPT Γ-point phonons, permittivity and Born charges with their ground state (18 atoms, 48 k-points, further k-points of its own for the field's response): 83 s on 16 vCPUs (AMD EPYC).", "pydefect, finite-size charge corrections, 30 runs: 2 to 4 s each on 4 vCPUs, summing to 82 s.", "Its runs, timed or not, include those on the perfect crystal, and the semilocal search for the defect's structures."]}}